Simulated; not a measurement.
{"formula": "C6H15ClN2O", "space_group": "P2_1", "property": "effective masses", "method": {"name": "r²SCAN+rVV10 without spin–orbit coupling or phonons, as the bare bands' conductivity masses, averaged over each edge's carriers at 300 K", "program": "The DFT code and BoltzTraP2 26.3.1"}, "notes": ["A carrier's mass is the harmonic mean over directions.", "The distance to the next band is the least at one k-point, among the states within 0.1 eV of the edge.", "A density-of-states mass gives the effective density of states at 300 K, and can lie under the conductivity mass where a band isn't parabolic.", "Values are capped at 50 mₑ. A heavier mass is only rough, and the interpolation's noise can make it far too light.", "Coordinates of k are in the reciprocal axes of the conventional cell.", "The remaining notes are on the crystal's structure and ground state.", "In a crystal of molecules, the gap in r²SCAN+rVV10 was typically 35 to 45% narrower than by G₀W₀ in our tests."], "structure": {"cell": {"a": 7.607, "b": 4.76, "c": 12.148, "beta": 95.32}, "sites": [["C", "2a", 0.0429, -0.0296, 0.3644], ["C", "2a", 0.0747, 0.6515, 0.8225], ["C", "2a", 0.0779, 1, 0.1312], ["C", "2a", 0.1218, 0.5053, 0.7163], ["C", "2a", 0.2681, 0.6646, 0.6641], ["C", "2a", 0.3591, 0.4878, 0.5817], ["H", "2a", 0.0085, 0.8823, 0.4425], ["H", "2a", 0.041, 0.8719, 0.8071], ["H", "2a", 0.1068, 0.1735, 0.3821], ["H", "2a", 0.1407, 0.8315, 0.3324], ["H", "2a", 0.1729, 0.297, 0.7411], ["H", "2a", 0.183, 0.6723, 0.9872], ["H", "2a", 0.2116, 0.8556, 0.6243], ["H", "2a", 0.2681, 0.4189, 0.5121], ["H", "2a", 0.242, 0.3433, 0.1516], ["H", "2a", 0.2972, 0.4585, 0.9079], ["H", "2a", 0.3155, 0.8078, 0.8979], ["H", "2a", 0.3388, 0.0312, 0.1127], ["H", "2a", 0.3684, 0.7367, 0.728], ["H", "2a", 0.418, 0.3015, 0.6228], ["H", "2a", 0.4643, 0.6067, 0.5478], ["O", "2a", 0.056, 0.7544, 0.0974], ["N", "2a", 0.2268, 0.6455, 0.9092], ["N", "2a", 0.2296, 0.137, 0.1324], ["Cl", "2a", 0.4832, 0.1423, 0.8733]], "relaxed_in": "r²SCAN+rVV10", "starting_structure": "a measured one from the Crystallography Open Database"}, "values": {"electron_mass_mₑ": 11, "electron_masses_by_direction_mₑ": {"along a": 5.8, "along b": 10, "normal to the ab plane": "over 50"}, "electron_density_of_states_mass_mₑ": 7.7, "effective_density_of_conduction_states_at_300_K_per_cm3": 5.4e+20, "conduction_bottom_at": "Γ", "distance_to_the_next_conduction_band_eV": 0.19, "hole_mass_mₑ": 21, "hole_masses_by_direction_mₑ": {"along b": 7.3, "at 6° from [101]": "over 50", "at 23° from a": "over 50"}, "hole_density_of_states_mass_mₑ": 12, "effective_density_of_valence_states_at_300_K_per_cm3": 1e+21, "valence_top_at": "zone-boundary point k = (0.5, 0, −0.5)", "distance_to_the_next_valence_band_eV": 0.04}, "ground_state": {"method": "r²SCAN+rVV10", "program": "dft", "energy_above_hull_meV_per_atom": 74, "magnetic_order": "none"}, "notes_on_the_results": {"notes": ["Electrons, whose edge lies at Γ: 5.85 mₑ along a, 10.1 along b and 330 normal to the ab plane, with a harmonic mean of 11.0. Their density-of-states mass, with all bands and valleys, is 7.73 mₑ. At the edge's own wavevector, the next band lies 0.52 eV higher. Among the states within 0.1 eV of the edge, that vertical distance falls to about 0.19 eV.", "Holes, whose edge lies at the zone-boundary point k = (0.5, 0, −0.5): 7.35 mₑ along b, 210 at 6° from [101] and 430 at 23° from a, with a harmonic mean of 21.0. Their density-of-states mass, with all bands and valleys, is 11.7 mₑ. At the edge's own wavevector, the next band lies 0.36 eV lower. Among the states within 0.1 eV of the edge, that vertical distance falls to about 0.04 eV.", "The remaining notes are on the crystal's structure and ground state.", "Its volume ends 6% smaller than in the measured structure from which it began. The calculation leaves out thermal and zero-point expansion."], "on_the_method": {"known_error": "We have no test on crystals of molecules or on bands as narrow as its electrons' and holes', whose masses depend strongly on the functional, and whose real carriers often hop as small polarons."}}, "run_times": {"this_property": ["r²SCAN+rVV10 single point with band energies, 5 runs (50 atoms, 24 k-points): from 15 s (bands at 40 k-points) to 61 s (bands at 320 k-points) on 16 vCPUs (AMD EPYC), summing to 3.2 min.", "BoltzTraP2, band interpolation and Boltzmann transport (50 atoms, 6 bands, 347 irreducible k-points): 3 s on 4 vCPUs (Intel Xeon).", "Together these used 52 vCPU-minutes."]}}